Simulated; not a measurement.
{"case": "O as an interstitial at the interface of WSi₂(110) on Si(001)", "method": "The results below are calculated by density functional theory, and not measured. Each follows the name of its functional. The learned potential PET-MAD relaxed 288 starting structures. From its lowest, the roomiest holes and displacements of the best, r²SCAN in our DFT code (PAW, 500 eV, Gaussian smearing of 0.1 eV) relaxed 35 to 0.02 eV/Å on a shifted 3×2 k-mesh, and gave the listed sites' values on 6×4. The slab has a dipole correction. Its two ends are held, at the distance that PET-MAD's relaxation or else the clean cell gave, unless r²SCAN's stress across it was over 0.3 GPa and so reset that. HSE06, also in our DFT code, ran on the whole cell at r²SCAN's structures. Its value is its difference from r²SCAN on 3×2, added to r²SCAN's. Taking that on 2×1 instead moves the energies and shifts that are given by up to 0.03 eV. Band edges are the bulk crystal's in the same functional, placed in the cell by the potential at its atoms. For the lower density, only each region's lowest site, and any undistorted rival of a distorted one, were relaxed again by r²SCAN in a wider cell, with spin where they had it and values on 2×3. The meshes leave a change of under about 0.03 eV between the densities unresolved. A site has spin only where a moment is given. Nothing has spin–orbit coupling.", "check_against_measurements": "This method failed its check against measurements: r²SCAN missed 14 segregation and partition energies at silicides and germanides by 0.46 eV (root mean square), against 0.28 eV for guessing zero, though nearly all of those rest on one study each and about half weren't at equilibrium. Its shifts at the lowest site missed 22 measured changes in the effective barrier, mostly at unknown densities of dopant, by 0.26 eV, against 0.29 eV for guessing no change, and had the right sign for only 11 of the 15 that were 0.1 eV or more. No measurement tested the segregation energy from the semiconductor's interior, which site is lowest, the barriers themselves, or any value in HSE06 or at the lower density.", "numerical_checks": "In 24 cases at contacts, r²SCAN single points in VASP came within 0.08 eV of our DFT code's for one segregation energy each and any shift, and a finer k-mesh moved those by up to 0.04 eV. A longer search found no lower site for that energy but for a form of Se in Si that only a dense sheet can take. A slab thinner by a fifth moved four dopants' energies at one contact by up to 0.07 eV from the semiconductor's interior and 0.13 eV from the metal's.", "limits": "This is one ordered interface at 0 K, with one dopant atom in each cell. It has no steps, dislocations, vacancies, clusters or second phases, which can dominate a real sample, and nothing tests whether so much of the dopant would dissolve.", "interface": "Calculated figures here are r²SCAN's, unless another method is named. WSi₂ (C11b, space group I4/mmm, with a = 3.21 and c = 7.80 Å before straining) is laid with its (110) face on Si(001), and its [1 −1 1] direction along the semiconductor's [1 1 0]. The semiconductor has r²SCAN's own lattice, and the contact is strained to fit it, by +2.3% along that direction and −1.9% across it, with a shear strain of 0.3%. This orientation was picked because it fits a small cell, and needn't be the one in which a real film grows. The Si ends in a plane of 6 Si, with 2 bonds between those atoms. The next plane has 1 Si, and the one over it 10 Si and 5 W. At the interface, 1 Si lies off the contact's own sites, and is counted with it. The bonds from the semiconductor to the contact, up to 1.2 times the sum of the covalent radii, are 6 Si–W of 2.44 to 2.66 Å and 4 Si–Si of 2.41 to 2.55 Å. The slab has 29 Å of the semiconductor under 16 Å of the contact. The contact's far face is held on the strained crystal's sites, and is bare. Hydrogen closes every bond of the semiconductor's far face. The learned potential PET-MAD searched over where each crystal ends and how the two lie, with single atoms of W and Si added or removed, and r²SCAN relaxed 10 of its lowest structures. The lowest of those was taken. Short anneals with that potential then found no lower arrangement of the same atoms. The search may have missed a lower structure, and kept only abrupt ones, so any mixing or further reaction of the two crystals is left out. The structure wasn't compared with a measured one.", "definitions": "The segregation energy is that of the cell with O on the lowest site found at the interface, less that with it on the lowest found in one side's interior, both as an interstitial. It is negative where the dopant prefers the interface, which reaches from about 3.6 Å under the boundary to 3.3 Å over it. The boundary is the height at which Si, below, meets WSi₂. The energies in sites count from that lowest site at the interface. Every cell is neutral and has one dopant, so in an interior too the dopants form a sheet. Its carriers can pass to the other side, 1 to 2 nm away, so that reference isn't a bulk crystal's at a set Fermi level. The shift is the doped cell's barrier for electrons less the clean cell's, from the electrostatic potential at the deep atoms of each side, so that it includes any band bending in the first 1 to 2 nm. The barrier for holes changes by as much the other way. A barrier lies between the Fermi level and a band edge of bulk Si, and is negative where the Fermi level is in that band. O was also tried in place of Si or W, with DFT only where the potential put that near the lowest. Sites that replace different atoms are compared at the chemical potentials that the crystals Si and WSi₂ set.", "warnings": ["Some of these results are doubtful; see the notes after them."], "dopant_density_in_1e14_per_cm2": 1.12, "segregation_energy_eV": {"from the interior of Si": {"r2SCAN": -0.68, "HSE06": -0.67}, "from the interior of WSi₂": {"r2SCAN": -4.49, "HSE06": -4.48}}, "electron_barrier_shift_eV": {"r2SCAN": 0.02, "HSE06": 0.03}, "lowest_site_at_the_interface": {"relaxed_in": "r2SCAN", "place": "the interface", "sort": "as an interstitial", "height_over_the_boundary_A": -0.7, "neighbours": "2 Si at 1.65 to 1.66 Å"}, "partition_energy_eV": {"inside WSi₂ less inside Si": {"r2SCAN": 3.81, "HSE06": 3.81}}, "barriers_eV": {"r2SCAN": {"clean": {"for electrons": 0.59, "for holes": 0.19}, "doped": {"for electrons": 0.61, "for holes": 0.17}}, "HSE06": {"clean": {"for electrons": 0.83, "for holes": 0.32}, "doped": {"for electrons": 0.86, "for holes": 0.29}}}, "at_a_lower_density_in_r2SCAN": {"dopant_density_in_1e14_per_cm2": 0.56, "segregation_energy_eV": {"from the interior of Si": -0.77, "from the interior of WSi₂": -4.61}, "electron_barrier_shift_eV": 0.01, "neighbours_at_the_interface": "2 Si at 1.65 Å"}, "over_all_sorts_of_site_in_r2SCAN": {"lowest_sort": {"at the interface": "as an interstitial", "inside Si": "as an interstitial", "inside WSi₂": "in place of W"}, "segregation_energy_eV": {"from the interior of Si": -0.68, "from the interior of WSi₂": -3.65}, "electron_barrier_shift_eV": 0.02}, "sites": [{"relaxed_in": "r2SCAN", "place": "the interior of Si", "sort": "as an interstitial", "height_over_the_boundary_A": -13.0, "neighbours": "2 Si at 1.61 Å", "counts_as_the_interface": false, "energy_eV": {"r2SCAN": 0.68, "HSE06": 0.67}}, {"relaxed_in": "r2SCAN", "place": "the interior of Si", "sort": "as an interstitial", "height_over_the_boundary_A": -12.1, "neighbours": "2 Si at 1.62 to 1.63 Å", "counts_as_the_interface": false, "energy_eV": {"r2SCAN": 0.82}}, {"relaxed_in": "r2SCAN", "place": "the interface", "sort": "as an interstitial", "height_over_the_boundary_A": -2.1, "neighbours": "2 Si at 1.65 Å", "counts_as_the_interface": true, "energy_eV": {"r2SCAN": 0.05, "HSE06": 0.06}, "electron_barrier_shift_eV": {"r2SCAN": 0.05, "HSE06": 0.04}}, {"relaxed_in": "r2SCAN", "place": "the interface", "sort": "as an interstitial", "height_over_the_boundary_A": -1.8, "neighbours": "2 Si at 1.62 to 1.65 Å", "counts_as_the_interface": true, "energy_eV": {"r2SCAN": 0.06}, "electron_barrier_shift_eV": {"r2SCAN": -0.03}}, {"relaxed_in": "r2SCAN", "place": "the interface", "sort": "as an interstitial", "height_over_the_boundary_A": -0.7, "neighbours": "2 Si at 1.64 to 1.65 Å", "counts_as_the_interface": true, "energy_eV": {"r2SCAN": 0.1}, "electron_barrier_shift_eV": {"r2SCAN": -0.01}}, {"relaxed_in": "r2SCAN", "place": "the interface", "sort": "as an interstitial", "height_over_the_boundary_A": -0.7, "neighbours": "2 Si at 1.65 to 1.66 Å", "counts_as_the_interface": true, "energy_eV": {"r2SCAN": 0.0, "HSE06": 0.0}, "electron_barrier_shift_eV": {"r2SCAN": 0.02, "HSE06": 0.03}}, {"relaxed_in": "r2SCAN", "place": "the interior of WSi₂", "sort": "as an interstitial", "height_over_the_boundary_A": 7.7, "neighbours": "2 Si at 1.78 to 1.81 Å and 2 W at 2.05 to 2.06 Å", "counts_as_the_interface": false, "energy_eV": {"r2SCAN": 4.49, "HSE06": 4.48}}, {"relaxed_in": "r2SCAN", "place": "the interior of WSi₂", "sort": "as an interstitial", "height_over_the_boundary_A": 8.9, "neighbours": "2 Si at 1.59 to 1.75 Å and 1 W at 1.99 Å", "counts_as_the_interface": false, "energy_eV": {"r2SCAN": 4.52}}, {"relaxed_in": "r2SCAN", "place": "the interior of WSi₂", "sort": "in place of W", "height_over_the_boundary_A": 9.2, "neighbours": "3 Si at 1.68 to 1.91 Å", "replaces_atom": 228, "moved_off_that_site_A": 1.3, "counts_as_the_interface": false, "energy_eV": {"r2SCAN": 3.65}}], "change_in_an_electrons_potential_energy": {"about": "In r²SCAN, with the dopant on that lowest site: the median over the other atoms in slices of 4 Å, against the deep atoms of Si.", "height_over_the_boundary_A": [-29, -26, -22, -18, -14, -10, -6, -2, 2, 6, 10, 15], "eV": [0.0, 0.0, 0.0, 0.0, 0.0, 0.0, -0.01, -0.03, -0.02, -0.02, -0.02, -0.02]}, "structures": {"about": "Cartesian positions in Å, both relaxed in r²SCAN. The doped one has the lowest site at the interface, and began from PET-MAD's relaxed structure. Atoms count from 1.", "cell": [[-7.6993, 0.0, 0.0], [-3.8496, -11.5489, 0.0], [0.0, 0.0, 58.7165]], "boundary_z": 36.51, "held_atoms": [1, 2, 9, 10, 17, 18, 25, 26, 33, 34, 41, 42, 49, 50, 51, 52, 53, 54, 55, 56, 57, 58, 59, 60, 196, 198, 199, 200, 201, 202, 208, 210, 211, 212, 213, 214, 220, 222, 223, 224, 225, 226, 232, 234, 235, 236, 237, 238, 244, 246, 247, 248, 249, 250], "clean": ["Si -3.859 -9.932 7.873", "Si -5.785 -1.885 9.159", "Si -9.632 -11.513 10.518", "Si -3.857 -3.852 11.878", "Si -3.856 -1.927 13.238", "Si -1.930 -5.773 14.601", "Si -1.929 -3.848 15.961", "Si -7.703 -7.699 17.323", "Si -3.859 -6.082 7.873", "Si -9.634 -9.584 9.159", "Si -9.632 -7.663 10.518", "Si -3.857 -0.002 11.878", "Si -7.705 -9.626 13.239", "Si -1.930 -1.924 14.600", "Si -1.929 0.001 15.960", "Si -7.703 -3.848 17.323", "Si -7.709 -9.932 7.874", "Si -1.935 -1.885 9.159", "Si -5.782 -11.513 10.518", "Si -7.707 -3.852 11.878", "Si -7.705 -1.927 13.238", "Si -5.780 -5.773 14.601", "Si -5.778 -3.848 15.961", "Si -3.853 -7.699 17.323", "Si -7.709 -6.082 7.873", "Si -5.784 -9.584 9.159", "Si -5.782 -7.664 10.518", "Si -0.007 -0.002 11.878", "Si -3.856 -9.626 13.239", "Si -5.780 -1.924 14.599", "Si -5.779 0.001 15.960", "Si -3.853 -3.848 17.323", "Si -7.709 -2.233 7.873", "Si -5.784 -5.735 9.158", "Si -5.783 -3.814 10.518", "Si -3.857 -7.701 11.878", "Si -3.856 -5.776 13.239", "Si -9.630 -9.623 14.600", "Si -9.628 -7.698 15.961", "Si -3.853 0.001 17.321", "Si -3.860 -2.232 7.873", "Si -1.935 -5.735 9.158", "Si -1.933 -3.814 10.518", "Si -7.707 -7.701 11.878", "Si -7.705 -5.776 13.239", "Si -5.780 -9.623 14.600", "Si -5.778 -7.698 15.961", "Si -0.004 0.000 17.322", "H -3.859 -11.405 7.671", "H -3.859 -9.365 6.501", "H -3.859 -5.514 6.500", "H -3.860 -7.555 7.669", "H -7.709 -9.366 6.501", "H -7.709 -11.405 7.672", "H -7.709 -7.556 7.669", "H -7.709 -5.515 6.500", "H -7.709 -3.706 7.670", "H -7.709 -1.666 6.500", "H -3.860 -1.665 6.500", "H -3.859 -3.705 7.670", "Si -7.701 -5.773 18.683", "Si -5.776 -9.625 20.045", "Si -5.774 -7.700 21.403", "Si -3.850 -11.547 22.775", "Si -3.846 -9.618 24.134", "Si -5.771 -1.928 25.496", "Si -9.614 -11.547 26.852", "Si -3.850 -3.865 28.211", "Si -7.701 -1.923 18.684", "Si -5.776 -5.773 20.045", "Si -5.775 -3.847 21.405", "Si -3.849 -7.701 22.763", "Si -3.850 -5.778 24.123", "Si -9.616 -9.620 25.493", "Si -9.612 -7.689 26.847", "Si -7.691 -11.539 28.219", "Si -3.852 -5.773 18.683", "Si -9.626 -9.625 20.045", "Si -9.624 -7.700 21.402", "Si -3.848 0.000 22.772", "Si -7.694 -9.620 24.129", "Si -1.924 -1.926 25.498", "Si -5.771 -11.540 26.851", "Si -7.697 -3.874 28.206", "Si -3.852 -1.922 18.684", "Si -1.926 -5.773 20.045", "Si -1.926 -3.848 21.406", "Si -7.699 -7.699 22.763", "Si -7.699 -5.773 24.119", "Si -5.772 -9.613 25.496", "Si -5.778 -7.687 26.862", "Si -3.843 -11.544 28.205", "Si -7.701 -9.625 18.683", "Si -1.927 -1.923 20.046", "Si -1.924 0.001 21.410", "Si -7.699 -3.845 22.766", "Si -7.698 -1.924 24.135", "Si -5.777 -5.778 25.481", "Si -5.772 -3.863 26.847", "Si -3.836 -7.678 28.200", "Si -3.852 -9.625 18.683", "Si -5.776 -1.921 20.046", "Si -9.624 -11.547 21.411", "Si -3.850 -3.849 22.768", "Si -3.847 -1.927 24.133", "Si -1.922 -5.775 25.478", "Si -1.925 -3.862 26.849", "Si -7.703 -7.688 28.235", "Si -3.843 -1.934 29.552", "Si -1.915 -5.759 30.998", "Si -1.865 -3.809 32.357", "Si -7.686 -7.743 33.698", "Si -7.615 -5.819 35.029", "Si -5.830 -9.978 36.377", "Si -7.712 -9.616 29.594", "Si -1.910 -1.951 30.899", "Si -1.946 -0.008 32.196", "Si -7.570 -3.871 33.666", "Si -7.629 -1.985 35.102", "Si -7.695 -1.941 29.536", "Si -5.743 -5.791 30.966", "Si -5.698 -3.829 32.271", "Si -3.848 -7.702 33.745", "Si -3.809 -5.706 35.059", "Si -9.666 -10.299 36.232", "Si -3.846 -9.600 29.543", "Si -5.777 -1.930 30.890", "Si -5.871 -0.021 32.250", "Si -3.818 -3.772 33.709", "Si -3.863 -1.732 34.974", "Si -9.541 -5.638 36.378", "Si -3.825 -5.777 29.597", "Si -9.660 -9.606 30.946", "Si -9.631 -7.699 32.352", "Si -7.743 -11.502 33.479", "Si -7.717 -9.713 34.992", "Si -2.394 -0.835 36.584", "Si -7.690 -5.770 29.617", "Si -5.753 -9.601 30.909", "Si -5.754 -7.723 32.338", "Si -0.096 -0.054 33.645", "Si -3.905 -9.700 35.030", "Si -5.749 -1.143 36.285", "Si -4.733 -11.378 38.535", "W -2.192 -2.159 38.755", "Si -6.703 -10.239 40.854", "Si -3.483 -9.100 38.624", "W -4.146 -0.997 40.884", "Si -8.623 -9.089 43.136", "Si -5.411 -7.937 40.877", "W -9.902 -11.409 43.165", "Si -7.344 -6.800 43.137", "Si -4.757 -2.187 38.504", "W -6.052 -4.476 38.666", "Si -6.702 -0.994 40.865", "Si -7.362 -11.358 38.553", "W -7.973 -3.323 40.913", "Si -4.770 -11.390 43.148", "Si -9.256 -10.248 40.815", "W -2.205 -2.167 43.164", "Si -3.492 -9.110 43.139", "Si -4.733 -6.825 38.533", "W -6.044 -9.110 38.731", "Si -6.699 -5.640 40.864", "Si -3.510 -4.477 38.669", "W -7.990 -7.931 40.917", "Si -8.619 -4.470 43.154", "Si -5.409 -3.320 40.867", "W -9.910 -6.786 43.174", "Si -7.334 -2.177 43.144", "Si -8.592 -4.513 38.668", "W -9.892 -6.735 38.684", "Si -2.860 -3.321 40.901", "Si -7.336 -2.198 38.634", "W -4.142 -5.634 40.918", "Si -4.769 -2.151 43.139", "Si -1.560 -0.989 40.881", "W -6.057 -4.475 43.172", "Si -7.344 -11.418 43.130", "Si -8.620 -9.021 38.434", "W -9.916 -11.390 38.593", "Si -2.854 -7.940 40.876", "Si -7.331 -6.887 38.595", "W -4.119 -10.256 40.919", "Si -4.773 -6.778 43.153", "Si -9.274 -5.647 40.875", "W -6.057 -9.100 43.171", "Si -3.493 -4.490 43.149", "Si -1.346 -3.157 36.653", "Si -5.716 -5.312 36.401", "Si -2.846 -7.933 45.414", "W -4.130 -10.253 45.430", "Si -4.769 -6.777 47.685", "Si -9.265 -5.645 45.417", "W -6.054 -9.098 47.687", "Si -6.692 -5.619 49.948", "Si -3.489 -4.489 47.685", "W -7.977 -7.943 49.948", "Si -8.617 -4.464 52.216", "Si -5.412 -3.338 49.948", "W -9.902 -6.788 52.216", "Si -7.337 -2.183 52.217", "Si -6.697 -10.242 45.411", "W -4.129 -1.014 45.426", "Si -8.618 -9.087 47.683", "Si -5.417 -7.956 45.415", "W -9.903 -11.408 47.685", "Si -2.842 -7.928 49.948", "Si -7.339 -6.800 47.684", "W -4.127 -10.253 49.948", "Si -4.767 -6.774 52.216", "Si -9.262 -5.647 49.948", "W -6.052 -9.098 52.216", "Si -3.488 -4.493 52.217", "Si -2.845 -3.311 45.418", "W -4.131 -5.633 45.433", "Si -4.768 -2.155 47.685", "Si -1.564 -1.023 45.417", "W -6.053 -4.477 47.687", "Si -6.692 -0.999 49.948", "Si -7.339 -11.420 47.685", "W -7.977 -3.323 49.948", "Si -4.767 -11.393 52.216", "Si -9.262 -10.267 49.948", "W -2.203 -2.168 52.216", "Si -3.488 -9.112 52.217", "Si -6.694 -1.000 45.411", "W -7.981 -3.321 45.428", "Si -4.769 -11.395 47.685", "Si -9.264 -10.264 45.411", "W -2.204 -2.167 47.687", "Si -6.692 -10.238 49.948", "Si -3.489 -9.110 47.686", "W -4.127 -1.014 49.948", "Si -8.617 -9.083 52.216", "Si -5.412 -7.957 49.948", "W -9.902 -11.408 52.216", "Si -7.337 -6.802 52.217", "Si -6.695 -5.622 45.413", "W -7.981 -7.943 45.430", "Si -8.618 -4.466 47.685", "Si -5.414 -3.333 45.413", "W -9.903 -6.788 47.688", "Si -2.842 -3.309 49.948", "Si -7.338 -2.179 47.685", "W -4.127 -5.633 49.948", "Si -4.767 -2.154 52.216", "Si -1.563 -1.028 49.948", "W -6.052 -4.478 52.216", "Si -7.337 -11.422 52.217"], "doped": ["Si -3.859 -9.932 7.801", "Si -5.785 -1.885 9.087", "Si -9.640 -11.514 10.447", "Si -3.867 -3.854 11.807", "Si -3.872 -1.930 13.168", "Si -1.949 -5.778 14.530", "Si -1.954 -3.853 15.891", "Si -7.730 -7.706 17.253", "Si -3.859 -6.082 7.801", "Si -9.634 -9.584 9.087", "Si -9.640 -7.664 10.447", "Si -3.867 -0.004 11.807", "Si -7.722 -9.629 13.168", "Si -1.949 -1.928 14.529", "Si -1.954 -0.004 15.890", "Si -7.729 -3.855 17.253", "Si -7.709 -9.932 7.802", "Si -1.935 -1.885 9.087", "Si -5.790 -11.514 10.447", "Si -7.717 -3.854 11.807", "Si -7.722 -1.930 13.168", "Si -5.798 -5.778 14.530", "Si -5.803 -3.853 15.891", "Si -3.880 -7.705 17.253", "Si -7.709 -6.082 7.801", "Si -5.784 -9.584 9.087", "Si -5.790 -7.664 10.447", "Si -0.018 -0.004 11.807", "Si -3.872 -9.629 13.168", "Si -5.799 -1.928 14.529", "Si -5.803 -0.004 15.890", "Si -3.880 -3.854 17.253", "Si -7.709 -2.233 7.801", "Si -5.784 -5.735 9.086", "Si -5.791 -3.815 10.446", "Si -3.867 -7.703 11.807", "Si -3.872 -5.779 13.168", "Si -9.648 -9.628 14.529", "Si -9.653 -7.704 15.891", "Si -3.880 -0.006 17.252", "Si -3.860 -2.232 7.801", "Si -1.935 -5.735 9.086", "Si -1.941 -3.815 10.446", "Si -7.717 -7.703 11.807", "Si -7.722 -5.779 13.168", "Si -5.799 -9.627 14.529", "Si -5.803 -7.704 15.891", "Si -0.031 -0.006 17.252", "H -3.859 -11.405 7.599", "H -3.859 -9.365 6.429", "H -3.859 -5.514 6.428", "H -3.860 -7.555 7.597", "H -7.709 -9.365 6.429", "H -7.709 -11.405 7.600", "H -7.709 -7.555 7.597", "H -7.709 -5.515 6.428", "H -7.709 -3.706 7.598", "H -7.709 -1.666 6.428", "H -3.860 -1.665 6.428", "H -3.859 -3.705 7.598", "Si -7.735 -5.781 18.613", "Si -5.812 -9.633 19.976", "Si -5.815 -7.708 21.335", "Si -3.894 -11.556 22.707", "Si -3.896 -9.629 24.068", "Si -5.824 -1.939 25.427", "Si -9.671 -11.558 26.783", "Si -3.913 -3.873 28.145", "Si -7.734 -1.930 18.615", "Si -5.812 -5.782 19.975", "Si -5.817 -3.858 21.336", "Si -3.892 -7.711 22.697", "Si -3.899 -5.789 24.058", "Si -9.666 -9.630 25.426", "Si -9.669 -7.703 26.786", "Si -7.751 -11.553 28.155", "Si -3.885 -5.780 18.614", "Si -9.661 -9.634 19.976", "Si -9.666 -7.708 21.335", "Si -3.892 -0.010 22.704", "Si -7.744 -9.630 24.061", "Si -1.981 -1.943 25.425", "Si -5.837 -11.561 26.775", "Si -7.755 -3.885 28.145", "Si -3.885 -1.929 18.615", "Si -1.962 -5.782 19.975", "Si -1.968 -3.857 21.337", "Si -7.743 -7.708 22.695", "Si -7.749 -5.783 24.054", "Si -5.824 -9.626 25.429", "Si -5.836 -7.700 26.797", "Si -3.911 -11.567 28.121", "Si -7.735 -9.632 18.614", "Si -1.962 -1.931 19.977", "Si -1.966 -0.008 21.341", "Si -7.743 -3.856 22.698", "Si -7.749 -1.935 24.066", "Si -5.829 -5.790 25.416", "Si -5.832 -3.873 26.780", "Si -3.898 -7.694 28.137", "Si -3.885 -9.631 18.614", "Si -5.811 -1.930 19.978", "Si -9.666 -11.556 21.343", "Si -3.895 -3.862 22.698", "Si -3.901 -1.941 24.061", "Si -1.974 -5.786 25.416", "Si -1.983 -3.872 26.787", "Si -7.761 -7.703 28.175", "Si -3.901 -1.945 29.495", "Si -1.991 -5.770 30.924", "Si -1.907 -3.811 32.281", "Si -7.878 -7.825 33.533", "Si -7.871 -5.931 34.856", "Si -5.900 -9.953 36.354", "Si -7.781 -9.632 29.535", "Si -1.960 -1.954 30.831", "Si -2.005 -0.023 32.152", "Si -7.626 -3.900 33.619", "Si -7.686 -2.005 35.064", "Si -7.747 -1.949 29.471", "Si -5.810 -5.804 30.910", "Si -5.749 -3.843 32.224", "Si -3.949 -7.700 33.706", "Si -3.766 -5.656 34.965", "Si -9.730 -10.317 36.199", "Si -3.936 -9.634 29.459", "Si -5.834 -1.944 30.840", "Si -5.928 -0.038 32.207", "Si -3.845 -3.740 33.638", "Si -3.900 -1.734 34.960", "Si -9.612 -5.627 36.363", "Si -3.898 -5.786 29.527", "Si -9.757 -9.655 30.849", "Si -9.797 -7.746 32.218", "Si -7.799 -11.515 33.450", "Si -7.794 -9.713 34.948", "Si -2.400 -0.827 36.562", "Si -7.754 -5.783 29.556", "Si -5.824 -9.616 30.860", "Si -5.861 -7.731 32.290", "Si -0.153 -0.065 33.605", "Si -3.975 -9.704 34.995", "Si -5.804 -1.154 36.260", "Si -4.726 -11.384 38.528", "W -2.169 -2.167 38.739", "Si -6.689 -10.245 40.851", "Si -3.472 -9.110 38.608", "W -4.126 -0.998 40.890", "Si -8.611 -9.090 43.134", "Si -5.397 -7.943 40.878", "W -9.890 -11.409 43.165", "Si -7.333 -6.801 43.138", "Si -4.744 -2.183 38.520", "W -6.006 -4.462 38.720", "Si -6.687 -0.996 40.855", "Si -7.353 -11.363 38.538", "W -7.962 -3.319 40.913", "Si -4.758 -11.391 43.144", "Si -9.243 -10.253 40.813", "W -2.192 -2.166 43.164", "Si -3.479 -9.112 43.137", "Si -4.716 -6.834 38.584", "W -6.034 -9.122 38.732", "Si -6.683 -5.644 40.870", "Si -3.463 -4.460 38.675", "W -7.976 -7.933 40.915", "Si -8.606 -4.470 43.149", "Si -5.388 -3.310 40.880", "W -9.898 -6.786 43.174", "Si -7.322 -2.175 43.143", "Si -8.531 -4.518 38.652", "W -9.871 -6.734 38.675", "Si -2.839 -3.317 40.899", "Si -7.307 -2.206 38.612", "W -4.123 -5.642 40.912", "Si -4.757 -2.150 43.142", "Si -1.544 -0.990 40.873", "W -6.043 -4.476 43.172", "Si -7.331 -11.417 43.132", "Si -8.605 -9.022 38.447", "W -9.904 -11.395 38.580", "Si -2.835 -7.945 40.872", "Si -7.313 -6.891 38.584", "W -4.104 -10.260 40.913", "Si -4.759 -6.779 43.150", "Si -9.257 -5.645 40.866", "W -6.046 -9.100 43.170", "Si -3.479 -4.490 43.151", "Si -1.404 -3.177 36.618", "Si -5.443 -5.354 36.550", "Si -2.838 -7.933 45.411", "W -4.121 -10.252 45.429", "Si -4.765 -6.777 47.684", "Si -9.256 -5.644 45.415", "W -6.049 -9.098 47.687", "Si -6.692 -5.619 49.948", "Si -3.485 -4.489 47.684", "W -7.977 -7.943 49.948", "Si -8.617 -4.464 52.216", "Si -5.412 -3.338 49.948", "W -9.902 -6.788 52.216", "Si -7.337 -2.183 52.217", "Si -6.688 -10.242 45.410", "W -4.120 -1.014 45.427", "Si -8.614 -9.087 47.683", "Si -5.409 -7.956 45.414", "W -9.899 -11.407 47.685", "Si -2.842 -7.928 49.948", "Si -7.335 -6.800 47.683", "W -4.127 -10.253 49.948", "Si -4.767 -6.774 52.216", "Si -9.262 -5.647 49.948", "W -6.052 -9.098 52.216", "Si -3.488 -4.493 52.217", "Si -2.836 -3.311 45.417", "W -4.122 -5.632 45.433", "Si -4.764 -2.156 47.685", "Si -1.555 -1.022 45.415", "W -6.049 -4.478 47.687", "Si -6.692 -0.999 49.948", "Si -7.334 -11.419 47.685", "W -7.977 -3.323 49.948", "Si -4.767 -11.393 52.216", "Si -9.262 -10.267 49.948", "W -2.203 -2.168 52.216", "Si -3.488 -9.112 52.217", "Si -6.685 -0.999 45.410", "W -7.972 -3.321 45.428", "Si -4.764 -11.395 47.685", "Si -9.256 -10.264 45.410", "W -2.199 -2.167 47.686", "Si -6.692 -10.238 49.948", "Si -3.484 -9.110 47.685", "W -4.127 -1.014 49.948", "Si -8.617 -9.083 52.216", "Si -5.412 -7.957 49.948", "W -9.902 -11.408 52.216", "Si -7.337 -6.802 52.217", "Si -6.687 -5.622 45.413", "W -7.972 -7.943 45.429", "Si -8.613 -4.466 47.684", "Si -5.405 -3.332 45.414", "W -9.899 -6.788 47.687", "Si -2.842 -3.309 49.948", "Si -7.333 -2.179 47.684", "W -4.127 -5.633 49.948", "Si -4.767 -2.154 52.216", "Si -1.563 -1.028 49.948", "W -6.052 -4.478 52.216", "Si -7.337 -11.422 52.217", "O -6.579 -6.303 35.824"]}, "notes_on_the_results": {"warnings": ["Inside WSi₂, r²SCAN puts O 0.84 eV lower in place of W, so the main value from there isn't counted from its lowest site."]}, "run_times": ["r²SCAN relaxation in our DFT code, 42 runs (250 to 251 atoms): 294 to 904 s each on 16 vCPUs (AMD EPYC).", "search of the dopant's sites with the learned potential PET-MAD (250 atoms): 1,980 s on 16 vCPUs (AMD EPYC).", "r²SCAN single point in our DFT code, 15 runs (2 to 251 atoms): 3 to 878 s each on 16 vCPUs (AMD EPYC).", "r²SCAN single point in our DFT code, 13 runs (250 to 501 atoms): 261 to 654 s each on 32 vCPUs (AMD EPYC).", "HSE06 single point in our DFT code, 9 runs (250 to 251 atoms): 131 to 502 s each on 32 vCPUs (AMD EPYC).", "HSE06 single point in our DFT code (250 atoms): 229 s on 16 vCPUs (AMD EPYC).", "r²SCAN relaxation in our DFT code, 4 runs (500 to 501 atoms): 654 to 799 s each on 32 vCPUs (AMD EPYC).", "r²SCAN band edges of a bulk crystal in our DFT code, 2 runs (2 atoms): 5 s each on 16 vCPUs (AMD EPYC).", "HSE06 band edges of a bulk crystal in our DFT code (2 atoms): 7 s on 16 vCPUs (AMD EPYC)."]}